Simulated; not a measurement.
{"formula": "K3Sc2NpS6", "space_group": "C2/m", "property": "relaxed structure and formation energy", "method": {"name": "r²SCAN", "program": "dft", "known_error": "On compounds of Pa to Cm in our tests, with or without rVV10, it missed over 50 measured formation enthalpies by 0.07 to 0.08 eV per atom and 147 volumes by 2.2% on average."}, "notes": ["A learned potential took the relaxation's first steps, and DFT finished it. No distortion of lower symmetry was looked for, except any that an order of spins or orbitals brings, so the crystal may be unstable against one.", "The values with spin–orbit coupling rest on a further run, with no atom moved and the spins started along c. All the others leave it out. With Pa to Cm we haven't tested the coupling's effect on the formation energy against measurement, and it can differ much between functionals and between programs.", "The hull is built from a list of measured and predicted phases of these elements, in the same method. Most of those were relaxed by a learned potential and then loosely by DFT, which in a few left the potential's cell as it was.", "In our tests the cohesive energies of 22 transition metals missed by 0.4 eV per atom on average, and a compound carries its elements' errors in proportion.", "In our tests the cohesive energies of Th to Cm missed by up to 1 eV per atom.", "A label such as K1 counts that element's sites, in the structure's order.", "The formation energy is relative to bcc K, hcp Sc (ferromagnetic in r²SCAN, unlike the real metal; the moments lower that metal by about 40 meV per Sc atom), α-Np and orthorhombic S₈.", "Our list of phases has no other structure of this formula, so none was compared.", "A partly filled 5f shell has several states in r²SCAN, and a calculation can end in one that is up to 0.1 eV per atom above the lowest, with another gap and another ranking of the magnetic orders.", "The moments on neptunium are the spins alone, without the orbital moment, which opposes the spin and is usually as large or larger. The real moments on neptunium, and their order, may be quite different, or they may vanish.", "Neptunium has no stable isotope, so this crystal is radioactive.", "r²SCAN can choose the wrong magnetic order, or give one to a crystal that really has none."], "structure": {"cell": {"a": 6.838, "b": 11.819, "c": 7.636, "beta": 107.28}, "sites": [["K", "2a", 0, 0, 0], ["K", "4g", 0, 0.3358, 0], ["Sc", "4h", 0, 0.1662, 0.5], ["Np", "2d", 0, 0.5, 0.5], ["S", "4i", 0.214, 0, 0.6966], ["S", "8j", 0.2426, 0.3244, 0.6972]], "relaxed_in": "r²SCAN", "before_relaxation": {"source": "a calculated one from the Alexandria database", "space_group": "C2/m", "cell": {"a": 6.812, "b": 11.8, "c": 7.67, "beta": 107.24}, "sites": [["K", "2a", 0, 0, 0], ["K", "4g", 0, 0.3345, 0], ["Sc", "4h", 0, 0.1668, 0.5], ["Np", "2d", 0, 0.5, 0.5], ["S", "4i", 0.2188, 0, 0.6955], ["S", "8j", 0.2385, 0.3268, 0.6957]]}}, "values": {"formation_energy_eV_per_atom": -2.002, "energy_above_hull_meV_per_atom": 15, "cohesive_energy_eV_per_atom": 4.73, "band_gap_eV": 0.83, "gap_is_direct": true, "least_direct_gap_eV": 0.83, "density_g_per_cm3": 3.59, "volume_Å3_per_atom": 24.55, "magnetic_order": "antiferromagnetic", "kind_of_order_is_decided_in_this_method": true, "net_moment_μB_per_formula_unit": 0.0, "formation_energy_with_spin_orbit_eV_per_atom": -1.988, "band_gap_with_spin_orbit_eV": 0.75, "dimensions_of_bonding": 3, "is_polar": false, "nearest_neighbours_Å": {"Sc–S": 2.64, "Np–S": 2.8, "K–S": 3.09}, "neighbours": {"K1": "6 S (2 at 3.09 and 4 at 3.21 Å) [KS₆ octahedron, angles 75 to 105°]", "K2": "6 S (2 at 3.10, 2 at 3.20 and 2 at 3.22 Å) [KS₆ octahedron, angles 75 to 105°]", "Sc": "6 S (4 at 2.64 and 2 at 2.65 Å) [ScS₆ octahedron, angles 83 to 93°]", "Np": "6 S at 2.80 Å [NpS₆ octahedron, angles 84 to 96°]", "S1": "2 Sc at 2.64 Å, 1 Np at 2.80 Å and 3 K (1 at 3.09 and 2 at 3.20 Å)", "S2": "2 Sc at 2.64 and 2.65 Å, 1 Np at 2.80 Å and 3 K (1 at 3.10, 1 at 3.21 and 1 at 3.22 Å)"}, "shortest_distances_of_other_pairs_Å": {"K–K": 3.88, "Sc–Sc": 3.93, "Sc–Np": 3.94}, "lowest_mixture_of_other_formulas": [{"formula": "KScS2", "space_group": "R-3m", "share_of_atoms": 0.667, "formation_energy_eV_per_atom": -2.033}, {"formula": "KNpS2", "space_group": "R-3m", "share_of_atoms": 0.333, "formation_energy_eV_per_atom": -1.984, "structure_is_from": "Alexandria"}], "energy_above_that_mixture_meV_per_atom": 15}, "notes_on_the_results": {"notes": ["Through its 6 S, Sc shares edges with 3 Sc and 3 Np. Through its 6 S, Np shares edges with 6 Sc. That count leaves out K.", "Its gap is called direct or indirect in the zone of the magnetic cell, which is twice as large as the crystal's primitive cell and folds its bands. r²SCAN puts the filled 5f levels of neptunium too high and the empty ones too low, so the real gap may be much wider than r²SCAN's."]}, "run_times": {"relaxation_and_ground_state": ["The learned potential PET-OMat, first guess at the structure, which DFT may not use (12 atoms): 11 s on 4 vCPUs (AMD EPYC).", "r²SCAN single point, 5 runs (12 atoms, spin-polarised): from 76 s (45 k-points, light settings) to 2.1 min (4×4×4 k-mesh, light settings) on 4 vCPUs (Intel Xeon), summing to 8.5 min.", "r²SCAN single point, 8 runs (spin-polarised): from 18 s (24 atoms, 24 k-points, light settings) to 2.0 min (12 atoms, 192 k-points) on 16 vCPUs, summing to 8.3 min.", "r²SCAN relaxation, 2 runs (spin-polarised): 1.9 min (12 atoms, 80 k-points, 6 steps) and 4.1 min (24 atoms, 40 k-points, 5 steps) on 16 vCPUs.", "r²SCAN single point with band energies, 4 runs (24 atoms, spin-polarised): from 51 s (24 k-points, bands at 11 k-points) to 3.5 min (90 k-points, bands at 94 k-points) on 16 vCPUs (Intel Xeon), summing to 8.8 min.", "r²SCAN+SOC single point with band energies (24 atoms, 24 k-points, bands at 11 k-points): 33 min on 16 vCPUs (Intel Xeon).", "Together these used 16 vCPU-hours."]}}